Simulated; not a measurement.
{"formula": "CrFeSb", "space_group": "F-43m", "property": "plasma frequency and Fermi velocity", "method": {"name": "r²SCAN", "program": "The DFT code and BoltzTraP2 26.3.1", "known_error": "In our tests on 28 metals, its plasma frequencies missed the measured ones by 13% in the median and were mostly too high, most of all in the magnets Fe and FeSn, at 1.7 and 2.6 times the measured."}, "notes": ["BoltzTraP2 interpolated the bands from 145 irreducible k-points. The sums over the Fermi surface are at 300 K, without spin–orbit coupling. The plasma frequency is Drude's, unscreened. All electrons are taken to have one mean free path λ, which isn't calculated. Correlations that make electrons heavier are left out.", "These are the figures of the magnetic order that is given, and can change much with that order.", "The remaining notes are on the crystal's structure and ground state.", "r²SCAN puts the magnetic metals Cr, Fe and Co too low in energy beside many of their compounds, so one that has been made can seem unstable, most of all where that element is among its competing phases.", "r²SCAN can give a metal moments that are too large, or that the real one lacks, and can choose the wrong order.", "r²SCAN's large moments on Cr made several metals' volumes over 5% too large in our tests."], "values": {"plasma_frequency_eV": 3.9, "rms_fermi_velocity_1e5_m_per_s": 4.14, "resistivity_times_mean_free_path_1e-16_ohm_m2": 14.8, "spin_polarisation_of_current_percent": 68}, "structure": {"cell": {"a": 6.032}, "sites": [["Cr", "4a", 0, 0, 0], ["Fe", "4c", 0.25, 0.25, 0.25], ["Sb", "4b", 0.5, 0.5, 0.5]], "relaxed_in": "r²SCAN", "starting_structure": "a calculated one from the Open Quantum Materials Database"}, "ground_state": {"method": "r²SCAN", "program": "dft", "energy_above_hull_meV_per_atom": 182, "magnetic_order": "ferrimagnetic"}, "notes_on_the_results": {"notes": ["The mean plasma frequency is 3.57 eV for the majority spin and 1.56 eV for the minority spin, which add in squares. In these sums the two spins have 0.58 and 0.04 states per eV and atom, with root-mean-square velocities of 3.93 and 6.44 × 10⁵ m/s. With one relaxation time, the current's spin polarisation is 68%, in favour of the majority spin."]}, "run_times": {"this_property": ["r²SCAN single point with band energies, 3 runs (3 atoms, 16×16×16 k-mesh, spin-polarised): from 18 s (bands at 56 k-points) to 32 s (bands at 320 k-points) on 4 vCPUs (AMD EPYC), summing to 69 s.", "BoltzTraP2, band interpolation and Boltzmann transport, 2 runs (3 atoms): 10 s (8 bands, 145 irreducible k-points) and 12 s (7 bands, 56 irreducible k-points) on 4 vCPUs (Intel Xeon).", "Together these used 6.1 vCPU-minutes."]}}